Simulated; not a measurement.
{"formula": "Na5Co2S4Br", "space_group": "I4mm", "property": "orbital make-up of the electronic states", "method": {"name": "r²SCAN, with Löwdin's projections of the states", "program": "our DFT code", "known_error": "In our tests on 61 crystals, our DFT code and VASP agreed within 0.05 eV on a centre and 1 point on a share nine times in ten, but another choice of orbitals often changes a share by 10 to 60% of itself, and typically moves a centre by 0.1 eV, or by 0.3 for an early metal's d and 0.7 for a metal's p."}, "notes": ["Our DFT code projects the states on free atoms' orbitals, made orthogonal by Löwdin's method, and our own script averages over energy, so counts and shares are approximate.", "A shell's centre is the mean energy of the middle 80% of its filled states, over all its element's atoms, and its marks are the means around their 10% and 90% points. Its count includes its share of the bonds, so a formally empty shell has one too.", "Energies are from the valence-band top, and states are counted down to −12 eV, or −17 for S 3p and Br 4p. A shell may have gaps between its marks, so its centre is a mean and needn't be a level. Weight in a distant band can pull a mark far out, and the centre too.", "The shares of the highest filled and the lowest empty state are means over any states that are degenerate with them. Those within 0.3 eV can differ, since a flatter band nearby can outweigh that state.", "The rest of the states lies in shells that aren't named, such as most elements' outer s, or in no orbital, as between the atoms. Most metals' empty p shells aren't projected on, so their neighbours' counts and shares take in part of that weight.", "These states are calculated without spin–orbit coupling, which would split Br 4p.", "The remaining notes are on the crystal's structure and ground state.", "r²SCAN can choose the wrong magnetic order, or give one to a crystal that really has none."], "caution": "The crystal's structure or ground state is in some doubt; see the notes after the results.", "values": {"filled_shells": {"Co 3d": {"electrons_per_atom": 7.4, "centre_eV": -2.26, "lower_mark_eV": -4.2, "upper_mark_eV": -0.3}, "S 3p": {"electrons_per_atom": 5.2, "centre_eV": -2.72, "lower_mark_eV": -4.4, "upper_mark_eV": -0.8}, "Br 4p": {"electrons_per_atom": 5.7, "centre_eV": -3.39, "lower_mark_eV": -4.0, "upper_mark_eV": -2.8}}, "shares_within_0.3_eV_of_the_valence_band_top_percent": {"Co 3d": 68, "S 3p": 30, "the rest": 2}, "shares_within_0.3_eV_of_the_conduction_band_bottom_percent": {"Co 3d": 75, "S 3p": 16, "the rest": 9}, "shares_of_the_highest_filled_state_percent": {"Co 3d": 67, "S 3p": 31, "the rest": 2}, "shares_of_the_lowest_empty_state_percent": {"Co 3d": 80, "S 3p": 10, "the rest": 10}}, "structure": {"cell": {"a": 9.079, "c": 6.223}, "sites": [["Na", "2a", 0, 0, 0], ["Na", "8c", 0.2156, 0.2156, 0.3616], ["Co", "4b", 0, 0.5, 0.3076], ["S", "8d", 0.3113, 0, 0.0577], ["Br", "2a", 0, 0, 0.5333]], "relaxed_in": "r²SCAN", "starting_structure": "a calculated one from the Open Quantum Materials Database"}, "ground_state": {"method": "r²SCAN", "program": "our DFT code", "energy_above_hull_meV_per_atom": 0, "magnetic_order": "antiferromagnetic"}, "notes_on_the_results": {"notes": ["The remaining notes are on the crystal's structure and ground state.", "Without a U, the gap in r²SCAN of a compound with moments on an open d shell can be several times too narrow."]}, "run_times": {"this_property": ["Our DFT code, r²SCAN single point with density of states (12 atoms, 5×5×5 k-mesh, 11×11×11 k-mesh for the density of states, spin-polarised): 99 s on 16 vCPUs (AMD EPYC)."]}}